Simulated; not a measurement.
{"formula": "K4MnBr6", "space_group": "R-3c", "property": "dielectric response", "method": {"name": "r²SCAN+U+rVV10 (U = 1.7 eV on Mn) finite displacements for the vibrations and the Born charges, by forces and Berry phases, and HSE06 perturbation theory for the electronic permittivity, at 0 K, in its magnetic order", "program": "dft", "known_error": "In our tests of this method on magnetic insulators in which HSE06 gave a value, most of them with a U, the electronic permittivity was typically 5% from the measured one (12 crystals, whose mean errors reached 10%), and the static one typically 7% (15, many measured at room temperature, whose mean errors reached 21%)."}, "notes": ["The indices and the reflectance, at normal incidence, hold well below the gap and above the vibrations, and the polarisability is by Clausius and Mossotti's relation. A single permittivity is a mean over directions, and the single index and the reflectance follow from the mean electronic permittivity. The principal indices are listed lowest first, and the birefringence is their spread.", "Tensors have x along a and y in the plane of a and b, and a Born tensor is that of the atom at its site's listed position, with a row for each direction of the field. An element's sites are numbered in the structure's order.", "The listed frequencies are harmonic, at Γ and transverse, with each degenerate set given once. Stability away from Γ wasn't calculated.", "The remaining notes are on the crystal's structure and ground state.", "In our tests on five chlorides and bromides, the gap in r²SCAN with a U was up to 1.5 eV too narrow.", "r²SCAN+U+rVV10 can choose the wrong magnetic order, or give one to a crystal that really has none."], "caution": "Some of these results are doubtful; see the notes after them.", "structure": {"cell": {"a": 12.509, "c": 15.452}, "sites": [["K", "6a", 0, 0, 0.25], ["K", "18e", 0.3793, 0, 0.25], ["Mn", "6b", 0, 0, 0], ["Br", "36f", 0.0327, 0.1916, 0.3985]], "relaxed_in": "r²SCAN+U+rVV10 (U = 1.7 eV on Mn)", "starting_structure": "a calculated one from the Materials Project"}, "values": {"static_permittivity": 6.13, "electronic_permittivity": 2.8, "ionic_permittivity": 3.33, "refractive_index": 1.67, "principal_refractive_indices": [1.67, 1.674, 1.674], "birefringence": 0.004, "reflectance_below_the_gap": 0.063, "electronic_polarisability_Å3_per_formula_unit": 31.2, "static_permittivity_tensor": [[6.36, 0, 0], [0, 6.36, 0], [0, 0, 5.68]], "electronic_permittivity_tensor": [[2.8, 0, 0], [0, 2.8, 0], [0, 0, 2.79]], "born_charges_e": [{"site": "K1", "mean": 1.09, "tensor": [[0.92, 0, 0], [0, 0.92, 0], [0, 0, 1.45]]}, {"site": "K2", "mean": 1.19, "tensor": [[1.16, 0, 0], [0, 1.3, 0.15], [0, 0.13, 1.11]]}, {"site": "Mn", "mean": 2.26, "tensor": [[2.25, 0.04, 0], [-0.04, 2.25, 0], [0, 0, 2.27]]}, {"site": "Br", "mean": -1.15, "tensor": [[-1.01, 0.17, -0.12], [0.13, -1.28, 0.26], [-0.12, 0.24, -1.17]]}], "infrared_active_frequencies_cm-1": [55, 57, 66, 78, 83, 92, 93, 103, 104, 108, 117, 119, 134, 144, 153, 168, 181], "permittivity_that_each_adds": [0.01, 0.01, 0.15, 0.22, 0.01, 0.46, 0.21, 0.01, 0.05, 0.17, 0.69, 0.12, 0.23, 0.62, 0.28, 0.1, 0.0], "other_optical_frequencies_cm-1": [28, 54, 57, 59, 70, 71, 74, 81, 83, 85, 92, 95, 97, 97, 101, 111, 112, 121, 129, 135, 139, 142, 143, 163, 175], "highest_polar_longitudinal_frequency_cm-1": 193}, "ground_state": {"method": "r²SCAN+U+rVV10", "program": "dft", "energy_above_hull_meV_per_atom": 0, "magnetic_order": "antiferromagnetic", "kind_of_order_is_decided_in_this_method": false}, "notes_on_the_results": {"notes": ["Those differ slightly, which adds to the error of any difference between the runs, and can by itself fail a check.", "Perturbation theory here doesn't take r²SCAN with spin, so the electronic permittivity is HSE06's, on the same structure. The field's k-mesh was a little too coarse. So HSE06's response is corrected by half of the change that PBEsol+U shows from that mesh to a converged one, since HSE06's electronic permittivity changed by about that share in our tests. Uncorrected, the mean electronic permittivity is 2.77.", "Of the 3.33 that the ions add to the mean permittivity, 0.69 comes from the vibration at 117 cm⁻¹ (kinetic energy 73% K, 16% Br and 11% Mn), 0.62 from that at 144 cm⁻¹ (56% Mn, 23% K and 21% Br) and 0.46 from that at 92 cm⁻¹ (61% Br and 34% K). The lowest vibration that adds 0.1 or more is at 66 cm⁻¹ (66% Br and 32% K), and adds 0.15. The polar vibrations' mean frequency, weighted by what each adds and taken over inverse squares, is 108 cm⁻¹.", "The lowest optical vibration's kinetic energy is 67% Br and 33% K, and the highest one's 66% K, 22% Mn and 12% Br.", "The structure's symmetry forbids piezoelectricity.", "For comparison, the crystal was relaxed again and calculated wholly in PBEsol, with a U of 3.9 eV on Mn, without dispersion forces. Its volume there is 0.7% larger. Its gap on the k-mesh is then 3.59 eV. That gives a mean electronic permittivity of 3.00 and a static one of 7.29, with the lowest vibration at 26 cm⁻¹. That relaxation, and any run in PBEsol with phonons or Berry phases, count in this record's times, but not in its values.", "The remaining notes are on the crystal's structure and ground state.", "The magnetic order is undecided, since the lowest states are too close to rank with confidence. The spins lie 7.7 Å or more apart and hardly couple, so they would be paramagnetic at all but the lowest temperatures.", "The gap depends on the order: in r²SCAN+U+rVV10 and on the same k-points, another state, with a net moment of 5.0 μB per formula unit, has a gap that is 0.19 eV narrower."]}, "run_times": {"this_property": ["r²SCAN+U+rVV10 finite-difference Γ-point phonons with their ground state (22 atoms, 3×3×3 k-mesh, spin-polarised): 5.0 min on 16 vCPUs (AMD EPYC).", "r²SCAN+U+rVV10 single point with Berry-phase polarisation, 12 runs (22 atoms, 3×3×3 k-mesh, spin-polarised): 9 to 27 s each on 16 vCPUs, summing to 4.5 min.", "HSE06 single point (22 atoms, 4 k-points, spin-polarised): 22 s on 16 vCPUs (AMD EPYC).", "HSE06 DFPT permittivity and Born charges with their ground state (22 atoms, 4 k-points, spin-polarised): 15 min on 32 vCPUs (AMD EPYC).", "PBEsol+U single point (22 atoms, 3×3×3 k-mesh, spin-polarised): 20 s on 4 vCPUs (AMD EPYC).", "PBEsol+U single point, 2 runs (22 atoms, 54 k-points, spin-polarised): 10 to 12 s each on 16 vCPUs (AMD EPYC).", "PBEsol+U single point with band energies, 4 runs (22 atoms, 54 k-points, spin-polarised): from 17 s (bands at 25 k-points) to 26 s (bands at 34 k-points) on 16 vCPUs (AMD EPYC), summing to 85 s.", "PBEsol+U DFPT permittivity and Born charges with their ground state (22 atoms, 4 k-points, spin-polarised): 68 s on 16 vCPUs (AMD EPYC).", "PBEsol+U DFPT permittivity and Born charges with their ground state (22 atoms, 3×3×3 k-mesh, further k-points of its own for the field's response, spin-polarised): 43 s on 16 vCPUs (AMD EPYC).", "PBEsol+U relaxation (22 atoms, 3×3×3 k-mesh, spin-polarised, 5 steps): 12 s on 16 vCPUs (AMD EPYC).", "PBEsol+U DFPT Γ-point phonons, permittivity and Born charges with their ground state (22 atoms, 3×3×3 k-mesh, further k-points of its own for the field's response, spin-polarised): 2.0 min on 16 vCPUs (AMD EPYC).", "Together these used 12 vCPU-hours."]}}